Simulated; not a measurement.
{"formula": "NbOF3", "space_group": "Cmcm", "property": "effective masses", "method": {"name": "r²SCAN+rVV10 without spin–orbit coupling or phonons, as the bare bands' conductivity masses, averaged over each edge's carriers at 300 K", "program": "The DFT code and BoltzTraP2 26.3.1", "known_error": "In our tests against HSE06 with spin–orbit coupling, r²SCAN's mean masses were 8% off for the electrons of 12 semiconductors and 13% off for the holes of nine, which were mostly too light."}, "notes": ["The layers lie in the bc plane.", "A carrier's mass is the harmonic mean over directions.", "The distance to the next band is the least at one k-point, among the states within 0.1 eV of the edge.", "Values are capped at 50 mₑ. A heavier mass is only rough, and the interpolation's noise can make it far too light.", "Coordinates of k are in the reciprocal axes of the conventional cell.", "The remaining notes are on the crystal's structure and ground state.", "In a wide-gap oxide of Ti, V, Nb, Ta, Mo or W, the gap in r²SCAN+rVV10 is typically 0 to 15% below the measured edge of absorption, by our tests."], "structure": {"cell": {"a": 8.184, "b": 5.575, "c": 5.615}, "sites": [["Nb", "4c", 0, 0.2236, 0.25], ["O", "4a", 0, 0, 0], ["F", "4b", 0, 0.5, 0], ["F", "8g", 0.224, 0.2902, 0.25]], "relaxed_in": "r²SCAN+rVV10", "starting_structure": "a calculated one from the Open Quantum Materials Database"}, "values": {"electron_mass_mₑ": 0.66, "electron_masses_by_direction_mₑ": {"along c": 0.35, "along b": 0.61, "along a": "over 50"}, "electron_mass_within_layers_mₑ": 0.44, "electron_density_of_states_mass_mₑ": 1.8, "effective_density_of_conduction_states_at_300_K_per_cm3": 6.2e+19, "conduction_bottom_at": "zone-boundary point k = (1, 0, 0)", "distance_to_the_next_conduction_band_eV": 1.19, "hole_mass_mₑ": 1.4, "hole_masses_by_direction_mₑ": {"along c": 0.57, "along b": 2.8, "along a": "over 50"}, "hole_mass_within_layers_mₑ": 0.95, "hole_density_of_states_mass_mₑ": 3.2, "effective_density_of_valence_states_at_300_K_per_cm3": 1.5e+20, "valence_top_at": "zone-boundary point k = (1, 0, 0)", "distance_to_the_next_valence_band_eV": 0.4}, "ground_state": {"method": "r²SCAN+rVV10", "program": "dft", "energy_above_hull_meV_per_atom": 0, "magnetic_order": "none"}, "notes_on_the_results": {"notes": ["Electrons, whose edge lies at the zone-boundary point k = (1, 0, 0): 0.35 mₑ along c, 0.61 along b and 64 along a, with a harmonic mean of 0.66. Within the layers the mass runs from 0.35 mₑ along c to 0.61 along b, with a harmonic mean of 0.44. Their density-of-states mass, with all bands and valleys, is 1.83 mₑ. At the edge's own wavevector, the next band lies 1.27 eV higher. Among the states within 0.1 eV of the edge, that vertical distance falls to about 1.19 eV.", "Holes, whose edge lies at the zone-boundary point k = (1, 0, 0): 0.57 mₑ along c, 2.82 along b and 54 along a, with a harmonic mean of 1.41. Within the layers the mass runs from 0.57 mₑ along c to 2.82 along b, with a harmonic mean of 0.95. Their density-of-states mass, with all bands and valleys, is 3.23 mₑ. At the edge's own wavevector, the next band lies 0.49 eV lower. Among the states within 0.1 eV of the edge, that vertical distance falls to about 0.40 eV."]}, "run_times": {"this_property": ["r²SCAN+rVV10 single point with band energies (10 atoms, 72 k-points, bands at 80 k-points): 8 s on 4 vCPUs (AMD EPYC).", "r²SCAN+rVV10 single point with band energies, 5 runs (10 atoms, 72 k-points): from 4 s to 23 s (both of those: bands at 320 k-points) on 16 vCPUs (AMD EPYC), summing to 44 s.", "BoltzTraP2, band interpolation and Boltzmann transport (10 atoms, 3 bands, 740 irreducible k-points): 28 s on 4 vCPUs (Intel Xeon).", "Together these used 14 vCPU-minutes."]}}